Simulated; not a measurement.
{"formula": "GaP3O9", "space_group": "Cc", "property": "infrared spectrum", "method": {"name": "r²SCAN, from the harmonic vibrations at Γ and the Born charges", "program": "dft", "known_error": "In our tests of r²SCAN on 200 measured infrared and Raman lines of 41 crystals, half of the frequencies were within 1.6% and nine in ten within 7%, soft ones worst, but no intensity was compared with a measurement."}, "notes": ["By symmetry, the optical modes are 37A′ + 38A″, seen in both Raman and infrared spectra.", "Only a few kinds of bond are examined in naming a mode's motion, so it may also stretch others.", "The lines are at their harmonic, transverse frequencies. Stability away from Γ wasn't calculated. Intensities are areas, averaged over directions and for a mole of the formula as it's written. A relative one has the largest as 100. Brackets give the direction of the field that is absorbed. Only the main shares of the kinetic energy are given.", "The remaining notes are on the crystal's structure and ground state.", "A crystal with this formula and space group has been made, but this one began from another, predicted structure, and needn't have the same arrangement of atoms.", "The gap in r²SCAN is typically 20 to 30% too narrow, by our tests."], "caution": "Some of these results are doubtful; see the notes after them.", "values": {"infrared_active_lines": 75, "strongest_line_cm-1": 1106, "its_intensity_km_per_mol": 1662, "total_intensity_km_per_mol": 10879, "highest_polar_longitudinal_frequency_cm-1": 1342, "lines": [{"frequency_cm-1": 82, "symmetry": "A′ (⊥ b)", "relative_intensity": 0, "raman_active": true, "kinetic_energy": "O 84%"}, {"frequency_cm-1": 103, "symmetry": "A″ (∥ b)", "relative_intensity": 0, "raman_active": true, "kinetic_energy": "O 78%"}, {"frequency_cm-1": 114, "symmetry": "A″ (∥ b)", "relative_intensity": 0, "raman_active": true, "kinetic_energy": "O 73%, P 20%"}, {"frequency_cm-1": 119, "symmetry": "A″ (∥ b)", "relative_intensity": 0, "raman_active": true, "kinetic_energy": "O 89%"}, {"frequency_cm-1": 120, "symmetry": "A′ (⊥ b)", "relative_intensity": 0, "raman_active": true, "kinetic_energy": "O 79%"}, {"frequency_cm-1": 137, "symmetry": "A′ (⊥ b)", "relative_intensity": 0, "raman_active": true, "kinetic_energy": "O 83%, P 16%"}, {"frequency_cm-1": 145, "symmetry": "A″ (∥ b)", "relative_intensity": 0, "raman_active": true, "kinetic_energy": "O 54%, P 27%, Ga 20%"}, {"frequency_cm-1": 156, "symmetry": "A″ (∥ b)", "relative_intensity": 0, "raman_active": true, "kinetic_energy": "O 80%, P 19%"}, {"frequency_cm-1": 163, "symmetry": "A′ (⊥ b)", "relative_intensity": 0, "raman_active": true, "kinetic_energy": "O 76%, P 21%"}, {"frequency_cm-1": 172, "symmetry": "A′ (⊥ b)", "relative_intensity": 2, "raman_active": true, "kinetic_energy": "O 61%, Ga 26%"}, {"frequency_cm-1": 189, "symmetry": "A″ (∥ b)", "relative_intensity": 0, "raman_active": true, "kinetic_energy": "Ga 64%, O 23%"}, {"frequency_cm-1": 198, "symmetry": "A′ (⊥ b)", "relative_intensity": 0, "raman_active": true, "kinetic_energy": "Ga 54%, O 32%"}, {"frequency_cm-1": 211, "symmetry": "A″ (∥ b)", "relative_intensity": 0, "raman_active": true, "kinetic_energy": "O 82%"}, {"frequency_cm-1": 212, "symmetry": "A′ (⊥ b)", "relative_intensity": 6, "raman_active": true, "kinetic_energy": "O 63%, Ga 31%"}, {"frequency_cm-1": 229, "symmetry": "A″ (∥ b)", "relative_intensity": 0, "raman_active": true, "kinetic_energy": "Ga 50%, O 45%"}, {"frequency_cm-1": 235, "symmetry": "A′ (⊥ b)", "relative_intensity": 0, "raman_active": true, "kinetic_energy": "O 79%"}, {"frequency_cm-1": 235, "symmetry": "A″ (∥ b)", "relative_intensity": 2, "raman_active": true, "kinetic_energy": "O 70%, Ga 15%"}, {"frequency_cm-1": 250, "symmetry": "A″ (∥ b)", "relative_intensity": 0, "raman_active": true, "kinetic_energy": "O 75%, P 21%"}, {"frequency_cm-1": 262, "symmetry": "A′ (⊥ b)", "relative_intensity": 12, "raman_active": true, "kinetic_energy": "Ga 43%, O 42%"}, {"frequency_cm-1": 273, "symmetry": "A′ (⊥ b)", "relative_intensity": 2, "raman_active": true, "kinetic_energy": "O 77%, P 18%"}, {"frequency_cm-1": 278, "symmetry": "A″ (∥ b)", "relative_intensity": 17, "raman_active": true, "kinetic_energy": "O 52%, Ga 41%"}, {"frequency_cm-1": 292, "symmetry": "A″ (∥ b)", "relative_intensity": 1, "raman_active": true, "kinetic_energy": "O 90%"}, {"frequency_cm-1": 299, "symmetry": "A′ (⊥ b)", "relative_intensity": 15, "raman_active": true, "kinetic_energy": "O 58%, Ga 35%"}, {"frequency_cm-1": 309, "symmetry": "A′ (⊥ b)", "relative_intensity": 1, "raman_active": true, "kinetic_energy": "O 91%"}, {"frequency_cm-1": 310, "symmetry": "A″ (∥ b)", "relative_intensity": 0, "raman_active": true, "kinetic_energy": "O 72%, P 19%"}, {"frequency_cm-1": 321, "symmetry": "A″ (∥ b)", "relative_intensity": 1, "raman_active": true, "kinetic_energy": "O 74%"}, {"frequency_cm-1": 324, "symmetry": "A′ (⊥ b)", "relative_intensity": 0, "raman_active": true, "kinetic_energy": "O 80%, P 20%"}, {"frequency_cm-1": 351, "symmetry": "A″ (∥ b)", "relative_intensity": 0, "raman_active": true, "kinetic_energy": "O 94%"}, {"frequency_cm-1": 358, "symmetry": "A′ (⊥ b)", "relative_intensity": 0, "raman_active": true, "kinetic_energy": "O 90%"}, {"frequency_cm-1": 368, "symmetry": "A″ (∥ b)", "relative_intensity": 0, "raman_active": true, "kinetic_energy": "O 89%"}, {"frequency_cm-1": 374, "symmetry": "A′ (⊥ b)", "relative_intensity": 0, "raman_active": true, "kinetic_energy": "O 91%"}, {"frequency_cm-1": 394, "symmetry": "A′ (⊥ b)", "relative_intensity": 3, "raman_active": true, "kinetic_energy": "O 88%"}, {"frequency_cm-1": 397, "symmetry": "A″ (∥ b)", "relative_intensity": 0, "raman_active": true, "kinetic_energy": "O 87%"}, {"frequency_cm-1": 400, "symmetry": "A′ (⊥ b)", "relative_intensity": 0, "raman_active": true, "kinetic_energy": "O 88%"}, {"frequency_cm-1": 410, "symmetry": "A″ (∥ b)", "relative_intensity": 4, "raman_active": true, "kinetic_energy": "O 85%, P 15%"}, {"frequency_cm-1": 415, "symmetry": "A′ (⊥ b)", "relative_intensity": 2, "raman_active": true, "kinetic_energy": "O 89%"}, {"frequency_cm-1": 437, "symmetry": "A″ (∥ b)", "relative_intensity": 7, "raman_active": true, "kinetic_energy": "O 92%"}, {"frequency_cm-1": 439, "symmetry": "A′ (⊥ b)", "relative_intensity": 0, "raman_active": true, "kinetic_energy": "O 83%, P 16%"}, {"frequency_cm-1": 447, "symmetry": "A″ (∥ b)", "relative_intensity": 1, "raman_active": true, "kinetic_energy": "O 92%"}, {"frequency_cm-1": 468, "symmetry": "A′ (⊥ b)", "relative_intensity": 32, "raman_active": true, "kinetic_energy": "O 71%, P 28%"}, {"frequency_cm-1": 477, "symmetry": "A″ (∥ b)", "relative_intensity": 2, "raman_active": true, "kinetic_energy": "O 57%, P 42%"}, {"frequency_cm-1": 490, "symmetry": "A″ (∥ b)", "relative_intensity": 15, "raman_active": true, "kinetic_energy": "O 63%, P 33%"}, {"frequency_cm-1": 498, "symmetry": "A′ (⊥ b)", "relative_intensity": 0, "raman_active": true, "kinetic_energy": "O 69%, P 31%"}, {"frequency_cm-1": 514, "symmetry": "A″ (∥ b)", "relative_intensity": 5, "raman_active": true, "kinetic_energy": "O 69%, P 29%"}, {"frequency_cm-1": 529, "symmetry": "A′ (⊥ b)", "relative_intensity": 2, "raman_active": true, "kinetic_energy": "O 68%, P 27%"}, {"frequency_cm-1": 543, "symmetry": "A′ (⊥ b)", "relative_intensity": 17, "raman_active": true, "kinetic_energy": "O 63%, P 34%"}, {"frequency_cm-1": 548, "symmetry": "A″ (∥ b)", "relative_intensity": 0, "raman_active": true, "kinetic_energy": "O 63%, P 32%"}, {"frequency_cm-1": 559, "symmetry": "A′ (⊥ b)", "relative_intensity": 10, "raman_active": true, "kinetic_energy": "O 65%, P 29%"}, {"frequency_cm-1": 566, "symmetry": "A″ (∥ b)", "relative_intensity": 0, "raman_active": true, "kinetic_energy": "O 65%, P 33%"}, {"frequency_cm-1": 582, "symmetry": "A′ (⊥ b)", "relative_intensity": 6, "raman_active": true, "kinetic_energy": "O 78%, P 21%"}, {"frequency_cm-1": 591, "symmetry": "A″ (∥ b)", "relative_intensity": 0, "raman_active": true, "kinetic_energy": "O 77%, P 19%"}, {"frequency_cm-1": 660, "symmetry": "A′ (⊥ b)", "relative_intensity": 0, "raman_active": true, "kinetic_energy": "P 57%, O 43%"}, {"frequency_cm-1": 685, "symmetry": "A″ (∥ b)", "relative_intensity": 5, "raman_active": true, "kinetic_energy": "P 57%, O 41%"}, {"frequency_cm-1": 705, "symmetry": "A″ (∥ b)", "relative_intensity": 3, "raman_active": true, "kinetic_energy": "P 55%, O 45%"}, {"frequency_cm-1": 727, "symmetry": "A′ (⊥ b)", "relative_intensity": 1, "raman_active": true, "kinetic_energy": "P 77%, O 23%"}, {"frequency_cm-1": 758, "symmetry": "A′ (⊥ b)", "relative_intensity": 8, "raman_active": true, "kinetic_energy": "P 67%, O 32%"}, {"frequency_cm-1": 786, "symmetry": "A″ (∥ b)", "relative_intensity": 0, "raman_active": true, "kinetic_energy": "P 79%, O 21%"}, {"frequency_cm-1": 974, "symmetry": "A′ (⊥ b)", "relative_intensity": 55, "raman_active": true, "kinetic_energy": "O 87%", "motion": "stretches P–O"}, {"frequency_cm-1": 1021, "symmetry": "A″ (∥ b)", "relative_intensity": 4, "raman_active": true, "kinetic_energy": "O 81%, P 19%", "motion": "stretches P–O"}, {"frequency_cm-1": 1036, "symmetry": "A″ (∥ b)", "relative_intensity": 95, "raman_active": true, "kinetic_energy": "O 79%, P 21%", "motion": "stretches P–O"}, {"frequency_cm-1": 1060, "symmetry": "A′ (⊥ b)", "relative_intensity": 1, "raman_active": true, "kinetic_energy": "O 70%, P 30%", "motion": "stretches P–O"}, {"frequency_cm-1": 1099, "symmetry": "A″ (∥ b)", "relative_intensity": 20, "raman_active": true, "kinetic_energy": "O 82%, P 18%", "motion": "stretches P–O"}, {"frequency_cm-1": 1106, "symmetry": "A′ (⊥ b)", "relative_intensity": 100, "raman_active": true, "kinetic_energy": "O 72%, P 28%", "motion": "stretches P–O"}, {"frequency_cm-1": 1134, "symmetry": "A′ (⊥ b)", "relative_intensity": 1, "raman_active": true, "kinetic_energy": "O 92%", "motion": "stretches P–O"}, {"frequency_cm-1": 1152, "symmetry": "A′ (⊥ b)", "relative_intensity": 10, "raman_active": true, "kinetic_energy": "O 93%", "motion": "stretches P–O"}, {"frequency_cm-1": 1156, "symmetry": "A″ (∥ b)", "relative_intensity": 6, "raman_active": true, "kinetic_energy": "O 86%", "motion": "stretches P–O"}, {"frequency_cm-1": 1162, "symmetry": "A″ (∥ b)", "relative_intensity": 0, "raman_active": true, "kinetic_energy": "O 76%, P 24%", "motion": "stretches P–O"}, {"frequency_cm-1": 1184, "symmetry": "A″ (∥ b)", "relative_intensity": 3, "raman_active": true, "kinetic_energy": "O 78%, P 22%", "motion": "stretches P–O"}, {"frequency_cm-1": 1206, "symmetry": "A′ (⊥ b)", "relative_intensity": 2, "raman_active": true, "kinetic_energy": "O 60%, P 40%", "motion": "stretches P–O"}, {"frequency_cm-1": 1214, "symmetry": "A′ (⊥ b)", "relative_intensity": 9, "raman_active": true, "kinetic_energy": "O 69%, P 31%", "motion": "stretches P–O"}, {"frequency_cm-1": 1217, "symmetry": "A″ (∥ b)", "relative_intensity": 0, "raman_active": true, "kinetic_energy": "O 58%, P 42%", "motion": "stretches P–O"}, {"frequency_cm-1": 1236, "symmetry": "A′ (⊥ b)", "relative_intensity": 79, "raman_active": true, "kinetic_energy": "O 59%, P 41%", "motion": "stretches P–O"}, {"frequency_cm-1": 1249, "symmetry": "A″ (∥ b)", "relative_intensity": 28, "raman_active": true, "kinetic_energy": "O 57%, P 43%", "motion": "stretches P–O"}, {"frequency_cm-1": 1259, "symmetry": "A′ (⊥ b)", "relative_intensity": 48, "raman_active": true, "kinetic_energy": "O 59%, P 41%", "motion": "stretches P–O"}, {"frequency_cm-1": 1341, "symmetry": "A″ (∥ b)", "relative_intensity": 0, "raman_active": true, "kinetic_energy": "O 60%, P 40%", "motion": "stretches P–O"}]}, "structure": {"cell": {"a": 13.005, "b": 6.403, "c": 9.331, "beta": 126.53}, "sites": [["Ga", "4a", 0, 0.239, 0], ["P", "4a", 0.1354, 0.1022, 0.8214], ["P", "4a", 0.2432, 0.4513, 0.7362], ["P", "4a", 0.3628, 0.0859, 0.676], ["O", "4a", 0.026, 0.1154, 0.8327], ["O", "4a", 0.1186, 0.0378, 0.1819], ["O", "4a", 0.1524, 0.4046, 0.0892], ["O", "4a", 0.1656, 0.3294, 0.7906], ["O", "4a", 0.2653, 0.0525, 0.0084], ["O", "4a", 0.2783, 0.2832, 0.6465], ["O", "4a", 0.3589, 0.4596, 0.4028], ["O", "4a", 0.3988, 0.0277, 0.3392], ["O", "4a", 0.4684, 0.1514, 0.6659]], "relaxed_in": "r²SCAN", "starting_structure": "a calculated one from the Alexandria database"}, "ground_state": {"method": "r²SCAN", "program": "dft", "energy_above_hull_meV_per_atom": 8, "magnetic_order": "none"}, "notes_on_the_results": {"notes": ["The second strongest line, at 1036 cm⁻¹, is 95% as strong as the strongest, so a small error could make them change places.", "The Born charges, as means over directions and each element's atoms, are 3.63 for Ga, 3.83 for P and −1.68 for O. A line's dipole needn't follow from the mean Born charges, since their principal values run from −3.71 to −0.89 for O.", "The remaining notes are on the crystal's structure and ground state.", "The crystal lies 8 meV per atom above another structure of this formula, one from the Materials Project in space group Cc too but with its atoms arranged differently."]}, "run_times": {"this_property": ["r²SCAN DFPT Γ-point phonons, permittivity and Born charges with their ground state (26 atoms, 36 k-points, further k-points of its own for the field's response): 2.0 min on 16 vCPUs (Intel Xeon)."]}}